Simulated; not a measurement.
{"formula": "Y4AgZn", "space_group": "P4/mmm", "property": "magnetic moments under pressure", "method": {"name": "r²SCAN, from cells of slightly less and more volume with the shape and atoms relaxed, at 0 K", "program": "dft", "known_error": "In our tests of r²SCAN on three strongly magnetic metals, the net moment's fall with pressure was within 12% of the measured one in two of them, but three times too small in YFe₂, and in 29 crystals whose d ln m/d ln V was 1 or more, another meta-GGA found no magnetic order in half, and typically differed by a factor of two in the rest."}, "notes": ["The remaining notes are on the crystal's structure and ground state.", "r²SCAN can give a metal moments that are too large, or that the real one lacks, and can choose the wrong order."], "caution": "The crystal's structure or ground state is in some doubt; see the notes after the results.", "values": {"log_moment_slope_with_log_volume": -0.57, "hydrostatic_bulk_modulus_GPa": 54.3}, "structure": {"cell": {"a": 3.599, "c": 12.388}, "sites": [["Y", "2g", 0, 0, 0.357], ["Y", "2h", 0.5, 0.5, 0.1475], ["Ag", "1a", 0, 0, 0], ["Zn", "1d", 0.5, 0.5, 0.5]], "relaxed_in": "r²SCAN", "starting_structure": "a calculated one from the Alexandria database"}, "ground_state": {"method": "r²SCAN", "program": "dft", "energy_above_hull_meV_per_atom": 33, "magnetic_order": "ferromagnetic", "kind_of_order_is_decided_in_this_method": false}, "notes_on_the_results": {"notes": ["With 2% less and more volume (steps of 0.02 in ln V), and the shape and atoms relaxed, in the same magnetic order, the pressure changes by +1.12 and −1.05 GPa, which is a bulk modulus of 54.3 GPa. Each 1% of volume changes a by 0.32% and c by 0.37%.", "The integral of the spin density's size, which is 0.43 μB per atom, changes by +1.07% when squeezed and by −1.19% when stretched, so d ln m/d ln V is −0.57. The net moment changes by +0.025 and −0.029 μB per formula unit.", "The remaining notes are on the crystal's structure and ground state.", "The magnetic order is undecided, since the lowest states are too close to rank with confidence."]}, "run_times": {"this_property": ["r²SCAN relaxation in a fixed cell, 5 runs (6 atoms, 588 k-points, spin-polarised): from 15 s (1 step) to 23 s (3 steps) on 16 vCPUs (AMD EPYC), summing to 92 s."]}}